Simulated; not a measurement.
{"formula": "Li3TaO4", "space_group": "C2/m", "property": "lattice thermal conductivity", "of": {"temperature_K": 300}, "method": {"name": "the phonons' Boltzmann equation with three-phonon, four-phonon and isotope scattering, and wave-like tunnelling between branches, on forces from r²SCAN", "program": "The DFT code, phono3py 4.13 and FourPhonon 1.3, with our own scripts for the force constants", "known_error": "In our test of r²SCAN near 300 K on 7 crystals with such strongly damped phonons, it was typically a factor of 1.4 from the measured value, and mostly too low."}, "notes": ["The crystal is taken as perfectly ordered, and any mixing of its elements on one kind of site, as in a solid solution, would usually lower the conductivity, and greatly if their masses differ widely.", "The conductivity is a mean over directions, for the perfect lattice as it is at 0 K, whether or not that survives to this temperature.", "The force constants were fitted to the forces in 178 randomly displaced supercells, with Born charges found by perturbation theory with r²SCAN.", "The strongest bonds set the cubic forces' share, which says little of a loosely held atom.", "The carriers' medians are weighted by the heat that each mode carries, and that of the free path needn't be the product of the other two. These medians follow whichever modes still carry the heat, so more scattering can raise them.", "The carriers' speed along a direction is only its part that way, and the figures that name no direction are of the mean.", "Branches are counted from the lowest at each wavevector.", "The phonons' mesh has 1,350 wavevectors, and a listed mode's share of the heat is that of all its equivalent wavevectors together. The modes nearest Γ also stand for the longer waves that the mesh misses, so their shares, and those of the lowest frequencies, depend on the mesh.", "Tunnelling between branches is in the conductivity, and is left out of the shares of the heat and of the medians.", "An element's sites are numbered in the order in which the structure lists them.", "Wavevectors q are in the reciprocal axes of the conventional cell.", "The values leave out spin–orbit coupling.", "The remaining notes are on the crystal's structure and ground state.", "In a wide-gap oxide of Ti, V, Nb, Ta, Mo or W, the gap in r²SCAN is typically 0 to 15% below the measured edge of absorption, by our tests."], "caution": "Some of these results are doubtful; see the notes after them.", "structure": {"cell": {"a": 9.82, "b": 3.041, "c": 5.113, "beta": 102.5}, "sites": [["Li", "2a", 0, 0, 0], ["Li", "4i", 0.2486, 0, 0.7925], ["Ta", "2d", 0, 0.5, 0.5], ["O", "4i", 0.1119, 0, 0.3907], ["O", "4i", 0.38, 0, 0.1451]], "relaxed_in": "r²SCAN", "starting_structure": "a calculated one from the Open Quantum Materials Database"}, "values": {"conductivity_W_per_m_K": 6.1, "conductivity_by_axis_W_per_m_K": {"a": 2.9, "b": 11, "c": 4.0}, "principal_conductivities_W_per_m_K": [2.7, 4.6, 11], "isotopically_pure_conductivity_W_per_m_K": 6.2, "conductivity_in_100_nm_grains_W_per_m_K": 5.1, "conductivity_by_axis_within_one_100_nm_grain_W_per_m_K": {"a": 2.4, "b": 9.4, "c": 3.2}, "frequency_below_which_heat_is_carried_in_100_nm_grains_cm-1": {"50%": 106, "90%": 289}, "percent_of_heat_by_the_lowest_three_branches_in_100_nm_grains": 80, "lattice_thermal_diffusivity_mm2_per_s": 1.8, "isochoric_heat_capacity_MJ_per_m3_K": 3.34, "heat_carriers": {"median_free_path_nm": 13, "median_speed_km_per_s": 4.2, "median_lifetime_ps": 2.8, "percent_of_heat_capacity_that_carries_half_the_heat": 1.8}, "heat_carriers_along_the_best_direction": {"median_speed_km_per_s": 4.7, "median_lifetime_ps": 2.5, "percent_of_heat_capacity_that_carries_half_the_heat": 1.2}, "heat_carriers_along_the_worst_direction": {"median_speed_km_per_s": 2.3, "median_lifetime_ps": 3.9, "percent_of_heat_capacity_that_carries_half_the_heat": 0.48}, "frequency_below_which_heat_is_carried_cm-1": {"50%": 86, "90%": 230}, "percent_of_heat_by_frequency_cm-1": {"0 to 50": 17, "50 to 100": 37, "100 to 150": 17, "150 to 200": 15, "200 to 250": 4, "250 to 300": 1, "300 to 350": 1, "350 to 400": 2, "400 to 450": 1, "over 450": 4}, "percent_of_heat_by_branch": {"1": 19, "2": 28, "3": 37, "4": 5, "5": 2, "6": 1, "7 to 24": 9}, "modes_that_carry_the_most_heat": [{"branch": 3, "at": "q = (1/5, 1/15, 0)", "equivalent_wavevectors": 4, "frequency_cm-1": 60, "speed_km_per_s": 6.8, "lifetime_ps": 10, "percent_of_heat": 2.4}, {"branch": 3, "at": "q = (0, 1/15, 0)", "equivalent_wavevectors": 2, "frequency_cm-1": 55, "speed_km_per_s": 7.5, "lifetime_ps": 11, "percent_of_heat": 1.9}, {"branch": 2, "at": "q = (1/5, 1/15, 0)", "equivalent_wavevectors": 4, "frequency_cm-1": 44, "speed_km_per_s": 4.2, "lifetime_ps": 18, "percent_of_heat": 1.6}, {"branch": 2, "at": "q = (2/5, 1/15, 0)", "equivalent_wavevectors": 4, "frequency_cm-1": 61, "speed_km_per_s": 4.9, "lifetime_ps": 16, "percent_of_heat": 1.5}, {"branch": 2, "at": "q = (0, 1/15, 0)", "equivalent_wavevectors": 2, "frequency_cm-1": 31, "speed_km_per_s": 4.2, "lifetime_ps": 27, "percent_of_heat": 1.4}, {"branch": 3, "at": "q = (0, 1/15, 1/9)", "equivalent_wavevectors": 4, "frequency_cm-1": 67, "speed_km_per_s": 6.5, "lifetime_ps": 6.3, "percent_of_heat": 1.4}, {"branch": 3, "at": "q = (1/5, 0, 0)", "equivalent_wavevectors": 2, "frequency_cm-1": 39, "speed_km_per_s": 5.6, "lifetime_ps": 15, "percent_of_heat": 1.3}, {"branch": 1, "at": "q = (0, 0, 1/9)", "equivalent_wavevectors": 2, "frequency_cm-1": 25, "speed_km_per_s": 3.5, "lifetime_ps": 34, "percent_of_heat": 1.2}], "heat_capacity_weighted_anharmonic_linewidth_percent_of_frequency": 7.2, "cubic_forces_at_classical_thermal_displacements_percent_of_harmonic": 16, "four_phonon_percent_of_heat_carrying_phonons_scattering": 11, "tunnelling_percent_of_conductivity": 10}, "ground_state": {"method": "r²SCAN", "program": "dft", "energy_above_hull_meV_per_atom": 60, "magnetic_order": "none"}, "notes_on_the_results": {"notes": ["The direction of the lowest principal value lies 21° from a.", "The conductivity would be 13% higher without four-phonon scattering, and 7% lower in the relaxation-time approximation.", "Our own correction for the longest sound waves, which phono3py's mesh samples poorly, gives 8% of the conductivity.", "The grains' walls are taken to scatter every phonon. The conductivity in grains includes 0.61 W/(m K) of tunnelling, which was calculated again with the walls' scattering added to the modes' widths. The values by axis within one grain include tunnelling.", "Tunnelling isn't calculated again for the mean values without four-phonon scattering and with one isotope of each element, but is held at 0.61 W/(m K).", "By the fitted force constants, the lowest optical mode at Γ is 103 cm⁻¹, moving the atoms mostly along b, with 52% of its kinetic energy on O (37% on O2 and 15% on O1), 31% on Ta and 18% on Li (16% on Li2); and the lowest mode of the waves that double the cell, at q = (1, 0, 1/2), is 18 cm⁻¹, moving the atoms mostly along b, with 68% of its kinetic energy on Ta, 21% on O (11% on O2 and 10% on O1) and 11% on Li (11% on Li2). Under 40 cm⁻¹ the fit can be off by tens of cm⁻¹, and can hide a weak instability. A mode can be low because its atoms are heavy, so these shares needn't show which atom is held most loosely.", "At 300 K its phonons are strongly damped. Heat then also shifts their frequencies, which is left out, and can change the value by a third or more.", "In its harmonic spectrum, by frozen waves, a mode at Γ or on the zone's boundary is too soft, beside the calculation's noise, to be sure of its frequency or that it's real.", "The remaining notes are on the crystal's structure and ground state.", "The crystal lies 60 meV per atom above another structure of this formula, a measured one (COD 2202041) in space group C2/c."]}, "run_times": {"this_property": ["Drawing of randomly displaced supercells: 2 s on 4 vCPUs (AMD EPYC).", "r²SCAN single point, 180 runs: from 5 s (24 atoms, 8 k-points) to 17 s (40 atoms, 12 k-points) on 4 vCPUs (AMD EPYC), summing to 30 min.", "r²SCAN single point, 2 runs (40 atoms, 3×3×3 k-mesh): 6 to 10 s each on 16 vCPUs (AMD EPYC).", "r²SCAN DFPT permittivity and Born charges with their ground state (8 atoms, 128 k-points, further k-points of its own for the field's response): 11 s on 16 vCPUs (AMD EPYC).", "phono3py and FourPhonon, phonon Boltzmann transport with three-phonon scattering and randomly sampled four-phonon processes, after a fit of force constants to given forces (8 atoms, 1,350 three-phonon q-points): 4.6 min on 16 vCPUs (AMD EPYC).", "Together these used 3.4 vCPU-hours."]}}